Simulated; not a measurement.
{"formula": "BaCuSF", "space_group": "P4/nmm", "property": "infrared spectrum", "method": {"name": "r²SCAN, from the harmonic vibrations at Γ and the Born charges", "program": "dft", "known_error": "In our tests of r²SCAN on 200 measured infrared and Raman lines of 41 crystals, half of the frequencies were within 1.6% and nine in ten within 7%, soft ones worst, but no intensity was compared with a measurement."}, "notes": ["By symmetry, the optical modes are 2A1g + 2B1g + 4Eg, seen in Raman spectra alone; and 3A2u + 3Eu, seen in infrared spectra alone.", "The lines are at their harmonic, transverse frequencies. Stability away from Γ wasn't calculated. Only some are described one by one, mostly the strongest. Intensities are areas, averaged over directions and for a mole of the formula as it's written. A relative one has the largest as 100, and is null where symmetry forbids the line. Brackets give the direction of the field that is absorbed. Only the main shares of the kinetic energy are given. A line with no motion named may still stretch bonds.", "The remaining notes are on the crystal's structure and ground state.", "r²SCAN puts Cu's and Ag's filled d levels too high, so such a compound's gap is typically 0.6 to 1.1 eV too narrow, and can close."], "values": {"infrared_active_lines": 6, "strongest_line_cm-1": 148, "its_intensity_km_per_mol": 425, "total_intensity_km_per_mol": 1106, "highest_polar_longitudinal_frequency_cm-1": 374, "lines": [{"frequency_cm-1": 48, "symmetry": "Eg", "relative_intensity": null, "raman_active": true, "kinetic_energy": "Cu 86%"}, {"frequency_cm-1": 105, "symmetry": "A2u (∥ c)", "relative_intensity": 7, "raman_active": false, "kinetic_energy": "Cu 53%, Ba 36%"}, {"frequency_cm-1": 148, "symmetry": "Eu (⊥ c)", "relative_intensity": 100, "raman_active": false, "kinetic_energy": "S 87%", "motion": "stretches Cu–S"}, {"frequency_cm-1": 150, "symmetry": "A2u (∥ c)", "relative_intensity": 38, "raman_active": false, "kinetic_energy": "S 68%, Cu 21%", "motion": "stretches Cu–S"}, {"frequency_cm-1": 209, "symmetry": "Eu (⊥ c)", "relative_intensity": 61, "raman_active": false, "kinetic_energy": "F 88%"}, {"frequency_cm-1": 298, "symmetry": "A2u (∥ c)", "relative_intensity": 55, "raman_active": false, "kinetic_energy": "F 84%"}], "all_absorbing_lines_cm-1": [67, 105, 148, 150, 209, 298], "their_relative_intensities": [0, 7, 100, 38, 61, 55]}, "structure": {"origin_choice": 2, "cell": {"a": 4.091, "c": 9.074}, "sites": [["Ba", "2c", 0.25, 0.25, 0.3209], ["Cu", "2a", 0.75, 0.25, 0], ["S", "2c", 0.25, 0.25, 0.8568], ["F", "2b", 0.75, 0.25, 0.5]], "relaxed_in": "r²SCAN", "starting_structure": "a calculated one from the Materials Project"}, "ground_state": {"method": "r²SCAN", "program": "dft", "energy_above_hull_meV_per_atom": 0, "magnetic_order": "none"}, "notes_on_the_results": {"notes": ["The Born charges, as means over directions and each element's atoms, are 2.96 for Ba, 0.79 for Cu, −2.06 for S and −1.68 for F."]}, "run_times": {"this_property": ["r²SCAN DFPT Γ-point phonons, permittivity and Born charges with their ground state (8 atoms, 100 k-points, 400-point k-mesh for the field's response in a reduced basis): 1.8 min on 16 vCPUs (Intel Xeon)."]}}